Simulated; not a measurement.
{"formula": "BaBiSe3", "space_group": "P2_12_12_1", "property": "spin–orbit splittings at the band edges", "method": {"name": "r²SCAN with spin–orbit coupling", "program": "dft", "known_error": "In our tests on 11 semiconductors with no atom heavier than tellurium, r²SCAN's split-off energies were typically 5% under the measured ones (in Carrier and Wei, arXiv:cond-mat/0403409), while its gaps are usually too narrow, and its spin splittings have had only one test against measurement (Sakano et al., arXiv:1205.3005)."}, "notes": ["The bands, and so the gap, were made self-consistent with spin–orbit coupling, with no atom moved.", "The ground state's gap with the coupling is from another run, whose band edges were sought in another way.", "Coordinates of k are in the reciprocal axes of the conventional cell.", "The remaining notes are on the crystal's structure and ground state.", "Without spin–orbit coupling, the gap in r²SCAN+rVV10 of a compound of Pb, Bi or Po can be far wider than the real one, as it is in PbTe and Bi₂Te₃.", "With spin–orbit coupling a gap in r²SCAN+rVV10 is usually too narrow, so it needn't be nearer the real one than the gap without."], "caution": "The crystal's structure or ground state is in some doubt; see the notes after the results.", "structure": {"cell": {"a": 4.407, "b": 16.192, "c": 16.977}, "sites": [["Ba", "4a", 0.2421, 0.0368, 0.3316], ["Ba", "4a", 0.2152, 0.8927, 0.0913], ["Bi", "4a", 0.2408, 0.7173, 0.7044], ["Bi", "4a", 0.249, 0.6286, 0.4692], ["Se", "4a", 0.1553, 0.7652, 0.9338], ["Se", "4a", 0.1631, 0.2923, 0.6851], ["Se", "4a", 0.2018, 0.1775, 0.9047], ["Se", "4a", 0.223, 0.0997, 0.134], ["Se", "4a", 0.2338, 0.5266, 0.0274], ["Se", "4a", 0.232, 0.5657, 0.7717]], "relaxed_in": "r²SCAN+rVV10", "starting_structure": "a measured one from the Crystallography Open Database"}, "values": {"r²SCAN_gap_without_the_coupling_eV": 0.95, "r²SCAN_gap_with_the_coupling_eV": 0.62, "valence_top_at": "near k = (0.35, 0, 0.02)", "conduction_bottom_at": "near k = (0.04, 0, 0.33)", "valence_spin_splitting_meV": 3, "conduction_spin_splitting_meV": 54, "conduction_spin_splitting_coefficient_α_eV_Å": 0.61}, "measured": ["Measured: band gap 0.9 eV (orthorhombic BaBiSe3 type, powder, 300 K, diffuse reflectance)."], "ground_state": {"method": "r²SCAN+rVV10", "program": "dft", "energy_above_hull_meV_per_atom": 0, "magnetic_order": "none"}, "notes_on_the_results": {"notes": ["Without the coupling, neither edge is a threefold level that lies clear of the other bands, so no split-off energy is given.", "Spins at the valence edge: the band's two branches lie 2.6 meV apart. The edge is a valley away from the k-points at which time reversal makes them meet, so it has no linear coefficient.", "Spins at the conduction edge: the band's two branches lie 54 meV apart. The edge lies 0.086 Å⁻¹ from the zone-boundary point k = (0, 0, 0.5), where time reversal makes them meet, and 36 meV lower than the band there. Near that point they part by 2αk, with a linear coefficient α of 0.61 eV Å along [0 0 1] and next to nothing across it. The edge's offset is partly in a direction with less splitting, and parts the levels only as 0.062 Å⁻¹ would at the largest α. The spins keep mostly to one axis, along [0 0 1]. Their component along it makes up 100% of their squared length, with each direction of k weighted by its splitting squared. Rashba's pattern makes up 0% of the spins' squared length, with the same weights.", "The remaining notes are on the crystal's structure and ground state.", "The ground state's band edges weren't searched for again with spin–orbit coupling, so its gap with that may be too wide."]}, "run_times": {"this_property": ["r²SCAN single point (40 atoms, 8 k-points): 53 s on 4 vCPUs (AMD EPYC).", "r²SCAN single point (40 atoms, 40 k-points): 45 s on 16 vCPUs (AMD EPYC).", "r²SCAN single point with band energies, 2 runs (40 atoms, 24 k-points): 69 s (bands at 19 k-points) and 1.7 min (bands at 59 k-points) on 16 vCPUs (AMD EPYC).", "r²SCAN+SOC single point with band energies (40 atoms, 12 k-points, with a search for the band edges over many further k-points): 17 min on 16 vCPUs (AMD EPYC).", "Together these used 5.6 vCPU-hours."]}}